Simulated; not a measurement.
{"material": "amorphous C₅₄Si₃₈H₈ at 2.134 g/cm³", "family": "covalent amorphous films", "design": {"base": "C", "second": "H", "second_percent": 8, "third": "Si", "third_percent": 38, "fourth": null, "fourth_percent": 0, "packing": 82}, "nominal_atomic_percent": {"C": 54.0, "H": 8.0, "Si": 38.0}, "method": "One cell of this glass, which learned potentials quenched from the melt and DFT then relaxed. One cell's values scatter about the glass's. Springs hindered gas molecules from forming while it was hot, and where there is Si they also hinder any O from bonding to C or H. The density is an input. So fast a quench leaves far more dangling bonds than a real film has, and the composition may really crystallise or unmix. VASP then calculated the cells in r²SCAN+rVV10 at one k-point, without spin. A cell counts as relaxed if no force is over 0.15 eV/Å. A learned potential proposes how the ions follow a strain or a field, and directions in which it slides are pinned. That can leave one cell's modulus a fifth too high. The moduli are Voigt's averages, an upper bound. Neighbours are counted within 0.4 Å of the sum of their covalent radii but not across four-membered rings, and their means are over the atoms other than hydrogen. The mean bond length averages each kind of bond's median, and leaves out bonds to hydrogen. The formation energy is from the elements' crystals and molecules, whose runs had their own cutoff and k-meshes, with no correction. The electrons' responses are plain r²SCAN's. The spectrum is of independent electrons on a finer mesh, with the empty bands raised by HSE06's shift. The index is at 633 nm, from ε∞ in a finite field, with that spectrum's dispersion. A defect's absorption can pull a cell's index below √ε∞.", "check_against_measurements": {"summary": "Against measurements on deposited films, at their measured densities, this method's mean error, and its root-mean-square error in a change, were: Young's modulus 15% high and 31% (9 cases, and 4 with no value); index 31% high and 76% (10 cases, and 7 with no value); dielectric constant κ 4% low and 23% (13 cases, and 1 with no value). Over amorphous materials of all sorts, they were 1% high and 2% for 50 bond lengths, and 1% high and 13% for 53 coordination numbers. The index did no better than predicting no change. No formation energy or thermal conductivity was compared.", "properties": {"Young's modulus": {"bar": "missed, with an error in a change of 31%, against a bar of 22% and 143% for predicting no change", "least_change_taken_as_resolved": "37%"}, "dielectric constant κ": {"bar": "missed, with an error in a change of 23%, against a bar of 15% and 40% for predicting no change", "least_change_taken_as_resolved": "27%"}, "mean bond length": {"bar": "missed, with an error in a change of 2.7% among films, against a bar of 2% and 22% for predicting no change", "least_change_taken_as_resolved": "4%"}, "mean coordination number": {"bar": "missed, with an error in a change of 13% (15% among films), against a bar of 10% and 69% for predicting no change", "least_change_taken_as_resolved": "17%"}}, "failed": {"refractive index": "an error in a change of 76%, against a bar of 3.5% and 18% for predicting no change"}}, "atoms_in_the_cell": {"C": 57, "H": 8, "Si": 40}, "density_g_per_cm3": 2.134, "youngs_modulus_gpa": 173.952, "mean_coordination": 3.691, "mean_bond_length_angstrom": 1.877, "formation_energy_ev_per_atom": 0.375, "pressure_gpa": -8.216, "bulk_modulus_gpa": 85.204, "shear_modulus_gpa": 74.996, "hse06_gap_between_levels_at_gamma_ev": 0.429, "failures": ["It gave no response to a field. Its gap in r²SCAN is under 0.25 eV, which is too narrow for a finite field."], "structure_from_the_learned_potential": {"cubic_cell_side_angstrom": 11.222, "positions_angstrom": {"C": [[5.564, 6.442, 4.857], [10.58, 0.042, 10.718], [5.364, 2.729, 8.509], [6.063, 3.997, 8.5], [10.547, 4.932, 8.639], [4.191, 9.106, 5.94], [0.021, 0.952, 9.872], [2.606, 0.612, 8.109], [10.203, 6.554, 2.019], [0.349, 2.948, 7.245], [0.747, 9.863, 4.316], [8.525, 2.803, 7.126], [0.967, 1.164, 2.303], [1.651, 4.562, 3.134], [10.117, 7.205, 9.375], [10.286, 1.512, 4.792], [6.763, 6.462, 10.33], [1.25, 6.647, 0.51], [8.849, 8.498, 4.536], [9.368, 10.422, 8.024], [4.201, 4.736, 10.436], [10.458, 5.803, 9.74], [0.414, 8.959, 5.736], [8.5, 8.742, 5.85], [7.079, 8.831, 6.46], [3.141, 6.859, 2.824], [4.544, 10.597, 5.938], [2.141, 1.32, 5.23], [11.213, 6.843, 3.267], [4.842, 6.597, 7.669], [2.368, 8.542, 9.645], [10.548, 7.518, 7.824], [7.417, 0.464, 5.329], [10.422, 8.317, 10.472], [0.099, 3.691, 8.609], [2.854, 2.605, 0.771], [2.488, 2.409, 10.465], [2.374, 8.229, 8.334], [7.822, 8.16, 1.425], [0.115, 3.728, 0.54], [7.968, 6.081, 7.45], [5.681, 1.552, 7.844], [1.626, 5.96, 6.255], [2.569, 10.785, 0.119], [3.465, 8.163, 3.128], [1.538, 9.81, 0.943], [8.934, 10.429, 2.912], [4.907, 9.791, 8.702], [4.975, 8.84, 0.558], [7.73, 8.937, 9.741], [10.188, 4.809, 5.468], [3.536, 10.955, 2.896], [4.447, 5.437, 4.9], [6.038, 9.35, 3.671], [9.886, 10.023, 2.015], [3.021, 3.797, 7.566], [8.188, 11.039, 7.816]], "H": [[10.896, 0.933, 8.83], [9.292, 6.052, 2.363], [4.484, 7.871, 0.768], [2.062, 11.002, 7.637], [9.346, 5.006, 4.786], [8.962, 2.576, 8.119], [7.028, 5.681, 11.052], [6.263, 6.299, 4.024]], "Si": [[3.537, 5.095, 3.268], [4.44, 0.14, 7.708], [2.142, 9.56, 2.941], [10.735, 8.405, 4.179], [2.725, 0.842, 1.577], [0.664, 0.775, 4.214], [5.405, 5.573, 9.325], [3.699, 3.349, 9.318], [1.196, 3.105, 1.86], [1.09, 7.654, 7.038], [6.829, 9.664, 8.318], [4.105, 8.385, 7.63], [11.063, 5.495, 0.316], [2.036, 0.714, 9.911], [0.545, 5.439, 4.56], [8.116, 7.094, 9.203], [1.07, 8.297, 11.024], [3.461, 0.278, 4.699], [6.294, 10.243, 5.305], [9.827, 5.867, 7.087], [3.883, 9.56, 10.39], [3.657, 5.382, 6.579], [4.802, 8.166, 4.498], [9.494, 9.848, 9.878], [4.749, 9.575, 2.351], [9.592, 8.181, 1.116], [7.529, 4.293, 7.639], [1.489, 6.343, 2.248], [0.588, 2.887, 10.258], [7.718, 8.95, 3.038], [10.136, 2.899, 6.025], [8.886, 0.521, 4.304], [7.362, 1.308, 6.958], [1.377, 4.498, 7.371], [6.735, 8.183, 0.012], [6.416, 6.952, 6.573], [10.062, 9.097, 6.864], [3.914, 4.153, 0.868], [2.049, 2.06, 6.927], [0.046, 11.021, 1.256]]}}, "structure_relaxed_by_dft": {"cubic_cell_side_angstrom": 11.222, "positions_angstrom": {"C": [[5.575, 6.43, 4.854], [10.542, 11.187, 10.706], [5.359, 2.715, 8.532], [6.062, 3.986, 8.506], [10.586, 4.948, 8.633], [4.182, 9.093, 5.947], [0.101, 0.556, 9.751], [2.637, 0.634, 8.12], [10.201, 6.557, 2.001], [0.363, 2.953, 7.253], [0.754, 9.883, 4.321], [8.552, 2.796, 7.147], [0.958, 1.174, 2.29], [1.647, 4.573, 3.138], [10.136, 7.221, 9.365], [10.291, 1.527, 4.792], [6.731, 6.444, 10.332], [1.279, 6.639, 0.48], [8.834, 8.481, 4.55], [9.323, 10.401, 8.031], [4.182, 4.751, 10.42], [10.442, 5.821, 9.743], [0.429, 8.986, 5.733], [8.49, 8.733, 5.868], [7.063, 8.834, 6.451], [3.113, 6.883, 2.811], [4.556, 10.599, 5.95], [2.159, 1.344, 5.225], [11.212, 6.866, 3.276], [4.84, 6.603, 7.67], [2.354, 8.578, 9.654], [10.549, 7.532, 7.825], [7.414, 0.489, 5.307], [10.426, 8.319, 10.46], [0.115, 3.681, 8.626], [2.846, 2.629, 0.802], [2.471, 2.435, 10.48], [2.375, 8.241, 8.329], [7.81, 8.148, 1.435], [0.082, 3.768, 0.57], [7.97, 6.078, 7.465], [5.686, 1.548, 7.837], [1.655, 5.985, 6.226], [2.579, 10.805, 0.13], [3.445, 8.173, 3.137], [1.544, 9.823, 0.95], [8.925, 10.429, 2.909], [4.908, 9.785, 8.715], [4.965, 8.837, 0.566], [7.705, 8.903, 9.743], [10.184, 4.816, 5.463], [3.547, 10.965, 2.898], [4.461, 5.439, 4.892], [6.036, 9.352, 3.67], [9.917, 10.013, 2.046], [3.022, 3.819, 7.569], [8.137, 11.015, 7.859]], "H": [[10.968, 0.56, 8.706], [9.285, 6.07, 2.365], [4.444, 7.874, 0.745], [2.092, 11.017, 7.644], [9.344, 5.017, 4.775], [9.004, 2.535, 8.129], [6.97, 5.634, 11.035], [6.265, 6.322, 4.0]], "Si": [[3.525, 5.102, 3.257], [4.451, 0.138, 7.719], [2.131, 9.592, 2.924], [10.727, 8.443, 4.169], [2.73, 0.851, 1.579], [0.679, 0.792, 4.2], [5.382, 5.581, 9.304], [3.712, 3.342, 9.304], [1.2, 3.109, 1.869], [1.101, 7.678, 7.044], [6.792, 9.625, 8.32], [4.09, 8.379, 7.65], [11.011, 5.554, 0.36], [2.0, 0.714, 9.907], [0.543, 5.457, 4.549], [8.102, 7.059, 9.216], [1.079, 8.308, 11.016], [3.488, 0.3, 4.706], [6.293, 10.26, 5.3], [9.833, 5.897, 7.077], [3.869, 9.569, 10.402], [3.646, 5.407, 6.586], [4.802, 8.187, 4.504], [9.417, 9.803, 9.89], [4.752, 9.579, 2.357], [9.585, 8.183, 1.115], [7.548, 4.278, 7.684], [1.469, 6.368, 2.228], [0.747, 3.152, 10.292], [7.718, 8.935, 3.051], [10.136, 2.925, 6.043], [8.897, 0.523, 4.291], [7.35, 1.322, 6.941], [1.365, 4.52, 7.35], [6.718, 8.149, 0.032], [6.423, 6.954, 6.574], [10.07, 9.093, 6.846], [3.892, 4.187, 0.842], [2.073, 2.071, 6.942], [0.051, 11.005, 1.263]]}}, "run_times": ["melt and quenches on learned NEPs in LAMMPS, and an anneal on PET-MAD-S 1.6, 6 runs (104 to 109 atoms): 4,660 to 5,238 s each on 4 vCPUs (AMD EPYC).", "r²SCAN+rVV10 relaxation in VASP, 6 runs (104 to 109 atoms): 551 to 1,712 s each on 16 vCPUs (AMD EPYC, Intel Xeon).", "r²SCAN response to a field in VASP, with no result, 2 runs: 116 to 117 s each on 16 vCPUs (AMD EPYC).", "r²SCAN+rVV10 elastic constants in VASP, 6 runs (104 to 109 atoms): 1,016 to 1,944 s each on 16 vCPUs (AMD EPYC).", "HSE06 levels in VASP, 4 runs (105 to 109 atoms): 116 to 176 s each on 16 vCPUs (AMD EPYC).", "r²SCAN optical spectrum in VASP, 4 runs (105 to 109 atoms): 286 to 774 s each on 16 vCPUs (AMD EPYC, Intel Xeon).", "r²SCAN response to a field in VASP, 2 runs (105 to 109 atoms): 2,015 to 3,706 s each on 16 vCPUs (AMD EPYC).", "r²SCAN response to a field in VASP (again, by damped steps, as the Born charges had missed their sum rule), with no result: 8,854 s on 16 vCPUs (AMD EPYC).", "r²SCAN+rVV10 force constants in VASP, 2 runs (105 to 109 atoms): 635 to 1,051 s each on 16 vCPUs (AMD EPYC).", "r²SCAN response to a field in VASP (again, by damped steps, as the Born charges had missed their sum rule) (109 atoms): 3,862 s on 16 vCPUs (AMD EPYC)."]}